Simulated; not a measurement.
{"formula": "CsCaInBr6", "space_group": "P312", "property": "spin–orbit splittings at the band edges", "method": {"name": "r²SCAN with spin–orbit coupling", "program": "dft", "known_error": "In our tests on 11 semiconductors with no atom heavier than tellurium, r²SCAN's split-off energies were typically 5% under the measured ones (in Carrier and Wei, arXiv:cond-mat/0403409), while its gaps are usually too narrow, and its spin splittings have had only one test against measurement (Sakano et al., arXiv:1205.3005)."}, "notes": ["The bands, and so the gap, were made self-consistent with spin–orbit coupling, with no atom moved.", "Coordinates of k are in the reciprocal axes of the conventional cell.", "The remaining notes are on the crystal's structure and ground state.", "The gap of a halide in r²SCAN+rVV10 is typically 25 to 35% too narrow, by our tests."], "structure": {"cell": {"a": 7.197, "c": 7.959}, "sites": [["Cs", "1a", 0, 0, 0], ["Ca", "1d", "1/3", "2/3", 0.5], ["In", "1f", "2/3", "1/3", 0.5], ["Br", "6l", 0.3762, 0.0197, 0.6992]], "relaxed_in": "r²SCAN+rVV10", "starting_structure": "a calculated one from the Alexandria database"}, "values": {"r²SCAN_gap_without_the_coupling_eV": 3.46, "r²SCAN_gap_with_the_coupling_eV": 3.32, "valence_top_at": "near k = (0, 0, 0.33)", "conduction_bottom_at": "Γ", "valence_spin_splitting_meV": 14, "valence_spin_splitting_coefficient_α_eV_Å": 0.06, "conduction_spin_splitting_meV": 0, "conduction_spin_splitting_coefficient_α_eV_Å": "under 0.05"}, "ground_state": {"method": "r²SCAN+rVV10", "program": "dft", "energy_above_hull_meV_per_atom": 48, "magnetic_order": "none"}, "notes_on_the_results": {"notes": ["Without the coupling, the valence edge at M has three levels within 224 meV. With it, the second pair of levels there lies 87 meV lower than the first, and the third 281 meV lower. The closest fit to one threefold level has a split-off energy of 159 meV. That doesn't count as a value, since without the coupling another level lies only 54 meV beyond them, and may be among those pairs.", "Without the coupling, the conduction edge isn't a threefold level that lies clear of the other bands, so it gets no split-off energy.", "Spins at the valence edge: the band's two branches lie 14 meV apart. The edge lies 0.132 Å⁻¹ from A, where time reversal makes them meet, and 5.3 meV higher than the band there. Near A they part by 2αk, with a linear coefficient α of 0.06 eV Å along [0 0 1] and next to nothing across it. The spins keep mostly to one axis, along [0 0 1]. Their component along it makes up 100% of their squared length, with each direction of k weighted by its splitting squared. Rashba's pattern makes up 0% of the spins' squared length, with the same weights.", "Spins at the conduction edge: the band's two branches lie within 1 meV of each other. Near Γ they have no splitting that is linear in k, or one with a coefficient under 0.05 eV Å. The fit gives about 0.033, which is too small to be resolved here."]}, "run_times": {"this_property": ["r²SCAN single point, 2 runs (9 atoms): 9 s (48 k-points) and 10 s (150 k-points) on 4 vCPUs (AMD EPYC).", "r²SCAN single point with band energies, 2 runs (9 atoms, 48 k-points): 8 s (bands at 11 k-points) and 15 s (bands at 33 k-points) on 4 vCPUs (AMD EPYC).", "r²SCAN+SOC single point with band energies (9 atoms, 48 k-points, with a search for the band edges over many further k-points): 25 s on 16 vCPUs (Intel Xeon).", "Together these used 9.5 vCPU-minutes."]}}